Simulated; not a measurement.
{"formula": "BaIn3Sn", "space_group": "Imm2", "property": "Mössbauer parameters", "of": {"nucleus": "119Sn"}, "method": {"name": "r²SCAN", "program": "dft", "known_error": "In our tests its isomer shifts missed 27 measured ones by 0.12 mm/s on average, and its splittings were typically a quarter off, and too large for tin(II)."}, "notes": ["The parameters are for atoms at rest. Velocities are for the γ ray of 23.87 keV. The splitting has the sign of eQVzz, for the excited level's tabulated quadrupole moment Q of −132 mb (Stone, IAEA, INDC(NDS)-0833, 2021).", "The isomer shift is against CaSnO₃ or SnO₂, from the density at the nucleus by a straight line that is fitted to the measured shifts of 27 sites. How well it ranks similar crystals hasn't been tested.", "Spin–orbit coupling is left out, which can move the gradients at and beside In and Sn. In our tests it moved some heavy elements' by next to nothing, and Bi's in Bi₂Se₃ by over half.", "The remaining notes are on the crystal's structure and ground state.", "r²SCAN puts grey tin, the reference for Sn, about 0.1 eV per atom too far below white tin, the metal (against the real difference in Mehl et al., arXiv:2010.07168). So a metal's formation energy can be about 0.1 eV too high for each Sn atom, as our fit to measured intermetallics also finds, with a wide scatter. That changes its energy above the hull only where elemental Sn is a competing phase."], "values": {"sites": {"Sn": {"isomer_shift_mm_per_s": 2.04, "quadrupole_splitting_mm_per_s": -0.17, "Vzz_1e21_V_per_m2": 1.96, "asymmetry": 0.52, "Vzz_axis": "along b"}}}, "structure": {"cell": {"a": 5.099, "b": 5.31, "c": 11.499}, "sites": [["Ba", "2a", 0, 0, 0], ["In", "2a", 0, 0, 0.3689], ["In", "2b", 0, 0.5, 0.2527], ["In", "2b", 0, 0.5, 0.7423], ["Sn", "2a", 0, 0, 0.6169]], "relaxed_in": "r²SCAN", "starting_structure": "a calculated one from the Alexandria database"}, "ground_state": {"method": "r²SCAN", "program": "dft", "energy_above_hull_meV_per_atom": 15, "magnetic_order": "none"}, "notes_on_the_results": {"notes": ["At Sn, a coarser mesh of k-points changes the quadrupole splitting by 0.01 mm/s.", "By Löwdin's projections, Sn's valence shell holds 1.30 s and 2.75 p electrons, of which the p orbital along the axis of Vzz holds 0.91 electrons, and the two across it 0.92 each on average. These counts move charge from anions to cations, so they compare only between sites with like neighbours, and to about 0.03 electron. In our tests an imbalance of under 0.2 electron followed the gradient poorly. In a few test crystals an s electron was worth about +3.6 mm/s of shift, and a p electron −0.4."]}, "run_times": {"this_property": ["r²SCAN single point with electric field gradients (5 atoms, 2,560 k-points): 25 s on 16 vCPUs (AMD EPYC).", "r²SCAN single point with electric field gradients (5 atoms, 1,176 k-points): 31 s on 4 vCPUs (AMD EPYC).", "r²SCAN single point (5 atoms, 600 k-points): 23 s on 4 vCPUs (AMD EPYC).", "Together these used 10 vCPU-minutes."]}}